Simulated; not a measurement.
{"formula": "CeRh3B2", "space_group": "P6/mmm", "property": "optical response and colour of a metal", "method": {"name": "r²SCAN", "program": "dft", "known_error": "In our tests on 21 metals, its reflectance near 633 nm missed the measured one by 4 percentage points in the median, but by 19 to 28 in copper, TiN and AuAl₂, and in an earlier test by 38 in VN."}, "notes": ["The spectrum is that of independent particles, without local fields or spin–orbit coupling. The free electrons' damping isn't calculated, but taken as 0.1 eV. The transitions between bands are smeared by 0.1 eV, and their lifetimes, which would smooth peaks and dips, are left out.", "A reflectance is a flat surface's at normal incidence, and the colour is that of its mirror reflection in daylight. They and ε are means over polarisations. The film is free-standing and has that mean ε, and the sunlight is AM1.5G. The sphere is far smaller than the wavelength, and a value for a range is a mean over photon energy.", "These are the figures of the magnetic order that is given, and can change much with that order. The plasma energy and colour can be far off if the moments are false. Correlation, which makes the electrons of a narrow f band heavier, is left out, so the real plasma energies are probably lower. r²SCAN misplaces the f levels of Ce, so the transitions from or to them are unreliable.", "The lowest plasmon is taken as the first energy at which ε₁ rises through zero with an ε₂ under 2, or under 5 if that zero is sharp. The strongest peak of energy loss can lie far higher. Over 8 eV ε₁ often grazes zero, so the plasmon can be many eV wide, and another zero could have counted. Its energy hasn't been tested against measurement.", "The remaining notes are on the crystal's structure and ground state.", "r²SCAN leaves the 4f electron of trivalent Ce at the Fermi level, which can make an insulator a metal. A partly filled 4f shell has several states in r²SCAN, and a calculation can end in one that is up to 0.1 eV per atom above the lowest.", "r²SCAN can give a metal moments that are too large, or that the real one lacks, and can choose the wrong order."], "caution": "The crystal's structure or ground state is in some doubt; see the notes after the results.", "structure": {"cell": {"a": 5.503, "c": 3.047}, "sites": [["Ce", "1a", 0, 0, 0], ["Rh", "3g", 0.5, 0, 0.5], ["B", "2c", "1/3", "2/3", 0]], "relaxed_in": "r²SCAN", "starting_structure": "a measured one from the Crystallography Open Database"}, "values": {"unscreened_plasma_energy_of_free_electrons_eV": 4.32, "least_unscreened_plasma_energy_over_polarisations_eV": 2.7, "polarisation_of_plasmon_and_onset": "along c", "lowest_plasmon_eV": 13.09, "interband_onset_eV": null, "reflectance_percent": {"450 nm": 48, "550 nm": 50, "633 nm": 56, "650 nm": 56}, "permittivity_at_633_nm": {"ε1": -1.1, "ε2": 20}, "interband_ε2": {"0.5 eV": 29, "0.75 eV": 26, "1 eV": 42, "1.25 eV": 34, "1.5 eV": 27, "2 eV": 19, "3 eV": 17, "5 eV": 8.7}, "plasmonic_quality_−ε1/ε2_at_633_nm": 0.06, "colour_CIELAB": {"L*": 77, "a*": 3, "b*": 3, "C*": 4}, "sunlight_absorbed_by_an_opaque_piece_percent": 43, "daylight_through_a_10_nm_film_percent": 26, "width_of_hyperbolic_range_eV": 0.0, "absorption_of_a_small_sphere_in_water_um2_per_um3": {"400 to 700 nm": 14, "700 to 1350 nm": 4.3}, "mean_interband_ε2_from_800_to_2500_nm": 32}, "ground_state": {"method": "r²SCAN", "program": "dft", "energy_above_hull_meV_per_atom": 0, "magnetic_order": "ferromagnetic", "kind_of_order_is_decided_in_this_method": false}, "notes_on_the_results": {"notes": ["The free electrons' plasma energy is 4.32 eV (2.7 across c and 6.4 along c). The plasmon is given for light polarised along c, where the crystal conducts best. That polarisation's ε₁ first rises through zero at 2.93 eV, but with an ε₂ of 11 that is too damped to count as a plasmon. The lowest zero that is sharp, or has little loss, is the plasmon at 13.09 eV.", "Up to 8 eV, the mean ε₂ of the transitions between bands has a local peak of 43 at 1.0 eV. For light polarised along c, the ε₂ of the transitions between bands is already over 1 at 0.3 eV, the lowest energy that is looked at, so no onset is given. A clear window, in which it stays under 1 just above the plasmon, is looked for only where the plasmon lies under 5 eV.", "At 633 nm, by axis, ε is 3.4 + 20i across c and −10 + 20i along c. Depending on the polarisation, it reflects 51% across c and 65% along c, a contrast of 14 points.", "The absorption of a small sphere of it in water has no strong, clear peak between 0.5 and 5 eV, but rises to 50 μm² per μm³ by 5 eV. The sphere's plasmon needs ε₁ near −3.5 and a small ε₂.", "From 0.41 eV to 2.93 eV, ε₁ is negative for one polarisation and positive for another, and that is the widest of several such stretches. But to count as hyperbolic it has to be larger in size than ε₂ in both, and no such range is 0.05 eV wide. Within that stretch it comes nearest at 0.80 eV, where ε is 25 + 32i across c and −26 + 30i along c.", "The remaining notes are on the crystal's structure and ground state.", "The magnetic order is undecided, since the lowest states are too close to rank with confidence."]}, "run_times": {"this_property": ["r²SCAN single point with independent-particle optics (6 atoms, 1,600 k-points, 53 empty bands, spin-polarised): 23 min on 4 vCPUs (AMD EPYC)."]}}